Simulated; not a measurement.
{"formula": "CdAlSbS", "space_group": "R3m", "property": "point defect", "of": {"defect": "S vacancy"}, "method": {"name": "HSE06 supercell at one k-point, with the atoms held where r²SCAN+rVV10 left them after a search in PBEsol, and corrected for its size", "program": "VASP 6.6.1, with our DFT code for the band gap and the permittivities, and pydefect 0.10.1 for the correction", "known_error": "Seven anion vacancies' levels were 0.5 eV from measured ones on average."}, "notes": ["Charges from +2 to −2 were calculated, in a supercell of 48 atoms whose images lie 11.2 Å apart. There, at one mean-value k-point, away from Γ, VASP relaxed 13 defect structures with PBEsol, and then, with r²SCAN+rVV10, the best at each charge that the defect held. A relaxation stops, often at its first step in the second functional, once it is predicted to gain under 4 meV more in the first or 8 meV in the second, and that gain is counted. One that runs out of steps may have up to 50 meV left. The size correction (after Kumagai and Oba) uses a static permittivity of 10.4 to 10.7 by axis.", "The remaining notes are on the crystal's structure and ground state.", "Without spin–orbit coupling, a narrow gap in r²SCAN+rVV10 of a compound of Sb, Te, Hg or Tl can be too wide as well as too narrow.", "With spin–orbit coupling a gap in r²SCAN+rVV10 is usually too narrow, so it needn't be nearer the real one than the gap without."], "caution": "Some of these results are doubtful; see the notes after them.", "values": {"host_band_gap_eV": 1.05, "stable_charges": [2, 0], "transition_levels": [{"charges": "+2/0", "above_valence_band_eV": 0.2, "below_conduction_band_eV": 0.85}]}, "structure": {"cell": {"a": 4.267, "c": 20.548}, "sites": [["Cd", "3a", 0, 0, 0], ["Al", "3a", 0, 0, 0.4883], ["Sb", "3a", 0, 0, 0.8657], ["S", "3a", 0, 0, 0.3769]], "relaxed_in": "r²SCAN+rVV10", "starting_structure": "a calculated one, made by putting other elements into a structure from the Materials Project or the Crystallography Open Database and relaxing it with the learned potential PET-OMat"}, "ground_state": {"method": "r²SCAN+rVV10", "program": "our DFT code", "energy_above_hull_meV_per_atom": 36, "magnetic_order": "none"}, "notes_on_the_results": {"notes": ["VASP then ran HSE06 on five of the defect's structures and on the perfect cell, with the atoms held. Those are the states that were stable in r²SCAN or might become so, and the hybrid hasn't tested any other charge. The valence-band top is the perfect cell's highest level, moved by r²SCAN's step from its k-point to the true top, and the gap of 1.0 eV is HSE06's by our DFT code. These values leave out spin–orbit coupling, which narrows the ground state's gap by 0.20 eV.", "As the Fermi level rises through the gap, the defect's charge goes from +2 to 0. (+2/0) lies 0.20 eV above the valence-band top and 0.85 eV below the conduction-band bottom. It takes more than one electron at once (negative U), and there the charge +1 lies 0.32 eV higher. No negative state was found to be stable in the gap (though the crossing (0/−1) lies only 0.23 eV inside the conduction band).", "Counting from the valence-band top, the study from r²SCAN+rVV10's energies, in the same gap, has (0/−1) at 1.01 eV.", "At a charge of +2, its nearest Al (at first 2.29 Å away) moves about 0.55 Å outwards, and its 3 nearest Cd (at first 2.62 Å away) move about 0.65 Å outwards. At a charge of 0, its nearest Al (at first 2.29 Å away) moves about 0.4 Å inwards, and its 3 nearest Cd (at first 2.62 Å away) move by up to 0.4 Å outwards and 0.8 Å inwards.", "That near the valence-band top, and at so high a charge, (+2/0) may not lie in the gap at all, given the error of the correction for the cell's size."]}, "run_times": {"this_property": ["Our DFT code, r²SCAN single point, 2 runs (4 atoms): 5 s (108 k-points) and 8 s (392 k-points) on 4 vCPUs.", "Our DFT code, r²SCAN single point with band energies, 4 runs (4 atoms, 242 k-points): from 4 s (bands at 12 k-points) to 12 s (bands at 150 k-points) on 4 vCPUs, summing to 28 s.", "Our DFT code, HSE06 single point with band energies (4 atoms, 196 k-points, bands at 1 k-point): 20 s on 16 vCPUs (AMD EPYC 9R45).", "Our DFT code, r²SCAN single point with band energies (4 atoms, 196 k-points, bands at 4 k-points): 3 s on 4 vCPUs (Intel Xeon 6975P-C).", "Our DFT code, r²SCAN DFPT Γ-point phonons, permittivity and Born charges with their ground state (4 atoms, 392 k-points, further k-points of its own for the field's response): 3.9 min on 4 vCPUs (Intel Xeon Platinum 8259CL).", "pydefect, finite-size charge corrections, 18 runs: 2 to 3 s each on 4 vCPUs (AMD EPYC), summing to 43 s.", "Its runs, timed or not, include those on the perfect crystal, and the semilocal search for the defect's structures."]}}